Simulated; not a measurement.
{"formula": "Cs5AlH8", "space_group": "I-4", "property": "effective masses", "method": {"name": "r²SCAN+rVV10 without spin–orbit coupling or phonons, as the bare bands' conductivity masses, averaged over each edge's carriers at 300 K", "program": "The DFT code and BoltzTraP2 26.3.1", "known_error": "We have no test on bands as narrow as its holes', whose masses depend strongly on the functional, and whose real carriers often hop as small polarons, while in our tests the electrons' masses of 12 semiconductors were 8% off HSE06's."}, "notes": ["A carrier's mass is the harmonic mean over directions.", "The distance to the next band is the least at one k-point, among the states within 0.1 eV of the edge.", "Coordinates of k are in the reciprocal axes of the conventional cell.", "The remaining notes are on the crystal's structure and ground state.", "The gap in r²SCAN+rVV10 is typically 20 to 30% too narrow, by our tests."], "values": {"electron_mass_mₑ": 1.7, "electron_masses_by_direction_mₑ": {"in the ab plane": 2.1, "along c": 1.2}, "electron_density_of_states_mass_mₑ": 2.6, "effective_density_of_conduction_states_at_300_K_per_cm3": 1e+20, "conduction_bottom_at": "zone-boundary point k = (0.5, 0.5, 0)", "distance_to_the_next_conduction_band_eV": 0.38, "hole_mass_mₑ": 8.5, "hole_masses_by_direction_mₑ": {"in the ab plane": 12, "along c": 5.4}, "hole_density_of_states_mass_mₑ": 13, "effective_density_of_valence_states_at_300_K_per_cm3": 1.2e+21, "valence_top_at": "near k = (0.08, 0.32, 0)", "distance_to_the_next_valence_band_eV": 0.0}, "structure": {"cell": {"a": 8.702, "c": 10.471}, "sites": [["Cs", "2a", 0, 0, 0], ["Cs", "8g", 0.1252, 0.2852, 0.5979], ["Al", "2c", 0, 0.5, 0.25], ["H", "8g", 0.016, 0.6537, 0.3381], ["H", "8g", 0.1177, 0.2867, 0.8871]], "relaxed_in": "r²SCAN+rVV10", "starting_structure": "a calculated one from the Alexandria database"}, "ground_state": {"method": "r²SCAN+rVV10", "program": "dft", "energy_above_hull_meV_per_atom": 107, "magnetic_order": "none"}, "run_times": {"this_property": ["r²SCAN+rVV10 single point with band energies, 2 runs (14 atoms, 3×3×3 k-mesh): 9 s (bands at 1 k-point) and 14 s (bands at 21 k-points) on 4 vCPUs (Intel Xeon).", "r²SCAN+rVV10 single point with band energies, 4 runs (14 atoms, 3×3×3 k-mesh): from 13 s (bands at 159 k-points) to 31 s (bands at 320 k-points) on 16 vCPUs (Intel Xeon), summing to 85 s.", "BoltzTraP2, band interpolation and Boltzmann transport (14 atoms, 6 bands, 356 irreducible k-points): 5 s on 4 vCPUs (AMD EPYC).", "Together these used 25 vCPU-minutes."]}}